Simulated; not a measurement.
{"formula": "MnPt2Zn", "space_group": "P4/mmm", "property": "electric field gradients and quadrupole couplings", "method": {"name": "r²SCAN", "program": "dft", "known_error": "These runs use the DFT code's usual PAW data, as the ground state did."}, "notes": ["The gradients are for atoms at rest. Vzz is the tensor's principal value of largest size. A coupling is the size of eQVzz/h, for the isotope's tabulated quadrupole moment Q (Stone, IAEA, INDC(NDS)-0833, 2021).", "Spin–orbit coupling is left out, which can move the gradients at and beside Pt. In our tests it moved some heavy elements' by next to nothing, and Bi's in Bi₂Se₃ by over half.", "We haven't compared a gradient at Pt with measurement, so the known error doesn't cover it.", "The gradients are those of the magnetic state, whose order, uneven filling of the orbitals or slight distortion can give a site a gradient or an asymmetry that the structure's symmetry forbids. Where it makes a site's atoms differ, the largest is given. An NQR line leaves out the hyperfine field of that order, which would split it.", "The remaining notes are on the crystal's structure and ground state.", "r²SCAN can give a metal moments that are too large, or that the real one lacks, and can choose the wrong order."], "caution": "Some of these results are doubtful; see the notes after them.", "values": {"sites": {"Mn": {"Vzz_1e21_V_per_m2": -2.58, "asymmetry": 0.0, "isotope": "55Mn", "quadrupole_coupling_size_MHz": 20.6, "highest_NQR_line_MHz": 6.18}, "Pt": {"Vzz_1e21_V_per_m2": 16.5, "asymmetry": 0.61, "Vzz_axis": "along c"}, "Zn": {"Vzz_1e21_V_per_m2": -1.14, "asymmetry": 0.0, "isotope": "67Zn", "quadrupole_coupling_size_MHz": 3.38, "highest_NQR_line_MHz": 1.01}}}, "structure": {"cell": {"a": 4.042, "c": 3.554}, "sites": [["Mn", "1a", 0, 0, 0], ["Pt", "2e", 0, 0.5, 0.5], ["Zn", "1c", 0.5, 0.5, 0]], "relaxed_in": "r²SCAN", "starting_structure": "a calculated one from the Alexandria database"}, "ground_state": {"method": "r²SCAN", "program": "dft", "energy_above_hull_meV_per_atom": 23, "magnetic_order": "antiferromagnetic"}, "notes_on_the_results": {"notes": ["By Löwdin's projections in the DFT code, Pt's d orbitals hold 9.21 electrons, and dxy + dx²−y² − (dxz + dyz)/2 − dz² is −0.06, with z along the axis of Vzz. These counts move charge from anions to cations, so they compare only between sites with like neighbours, and to about 0.03 electron. A positive imbalance makes Vzz more positive, but uneven p orbitals, which aren't counted, often outweigh it.", "The gradient at Pt is what is left of large parts that cancel.", "At Mn and Zn, a coarser mesh of k-points may change the gradient by up to a quarter, or by 0.04 × 10²¹ V/m² where it is small.", "The remaining notes are on the crystal's structure and ground state.", "The crystal lies 23 meV per atom above another structure of this formula, one from the Materials Project in space group I4/mmm."]}, "run_times": {"this_property": ["r²SCAN single point with electric field gradients (8 atoms, 3,136 k-points, spin-polarised): 71 s on 16 vCPUs (Intel Xeon).", "r²SCAN single point with electric field gradients on a coarser k-mesh as a check (8 atoms, 1,536 k-points, spin-polarised): 78 s on 4 vCPUs (Intel Xeon).", "r²SCAN single point (8 atoms, 720 k-points, spin-polarised): 63 s on 4 vCPUs (AMD EPYC).", "Together these used 28 vCPU-minutes."]}}